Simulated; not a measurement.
{"title": "A matched pair for the selective deposition of Mo: Mo(MeCp)(CO)₂(NO), with SiMe₃(NMe₂) as the inhibitor, on TiN(100) and on Al₂O₃", "precursor": "Mo(MeCp)(CO)₂(NO) [dicarbonyl(methylcyclopentadienyl)(nitrosyl)molybdenum]", "inhibitor": "SiMe₃(NMe₂) [(dimethylamino)trimethylsilane]", "co-reactant": "H₂ [hydrogen]", "series": ["Selective deposition: each precursor, after SiMe₃(NMe₂) [(dimethylamino)trimethylsilane], on two surfaces. The first is bare TiN(100), and the second is amorphous Al₂O₃ with 7.2 OH per nm²", "Selective deposition: Mo(MeCp)(CO)₂(NO) [dicarbonyl(methylcyclopentadienyl)(nitrosyl)molybdenum], after each inhibitor, on two surfaces. The first is bare TiN(100), and the second is amorphous Al₂O₃ with 7.2 OH per nm²"], "method": "Plane-wave PAW DFT, on periodic slabs. Learned potentials quenched any glass and proposed the poses and paths, and r²SCAN+rVV10 refined the lowest, so it gives the structures, bond lengths and charges. The other functionals' energies are single points on those structures, with hybrids only where the slab has a gap. A lower pose or path may exist, and only a few sorts of first reaction were searched. On a layer those were up to three sorts at what is left of the surface, and one attack on the inhibitor.", "known_errors": "Such calculations failed our test of whether they predict a measured selectivity. A kinetic rule, which we fixed beforehand, turned their energies into a call of growth on one surface, on the other, or with no selectivity. It was right for 22 of 50 published cases (44%), where always saying “no selectivity” is right for 25. Of the 25 selective cases it got 6 and had 3 backwards, and it called 9 of the other 25 selective. Where all the functionals agreed it was right for 19 of 38. On 24 further cases it got 11, as does that same guess. This tests the slabs, the energies and that rule together, and says nothing of any one energy's accuracy. The simpler comparisons of rates that are given here weren't tested themselves, and neither they nor the methods' agreement should be read as a forecast of whether or where a film grows. Each surface is one small, ideal patch, which is taken to stay as it is. A rate is that of the most reactive site that was found, however scarce, so a face with few such sites can seem as reactive as one with many. Steps, grain boundaries, dirt, later reactions, the precursor's decomposition in the gas and the growth of nuclei are left out, so a ratio of first steps' rates isn't a film's selectivity. This method's transition states missed our check against measurements: r²SCAN+rVV10 put 18 of 19, mostly of small molecules on silicon and metals, lower against the gas than experiments do, and was off by 0.38 eV on average (76% of their mean size, or 3.7 decades in a rate at 250 °C), and rev-vdW-DF2 by 0.30 eV (59%). A second check judged r²SCAN+rVV10's mean errors by pass marks that we fixed beforehand. Its measurements are mostly of small molecules, and its desorptions mostly of weakly bound ones, near 200 K. The 55 free-energy barriers to desorption from metals were 22% off, mostly too high, which passes, but is no better than guessing one value for all (rev-vdW-DF2 was 30% off, mostly too low, and misses). Without Au and Ag r²SCAN+rVV10's error is 32%, which would miss. The 31 on bare oxides and graphite were 18% off, which passes (rev-vdW-DF2 was 29% off, and misses). The 20 prefactors of desorption were 1.5 decades off, mostly too high, which only just passes, but is no better than guessing one value for all. The 16 free-energy barriers to a first reaction on metals were 26% off, mostly too low, which misses (rev-vdW-DF2 was 26% off, mostly too low, and misses). The 14 free-energy barriers to a layer's decomposition on metals were 51% off, mostly too high, which misses, and is no better than guessing one value for all (rev-vdW-DF2 was 50% off, and misses). The worst was four times too high, in a perfect layer that left its fragments no free site, and 3 more layers gave no value. The 10 chances that a precursor reacts at a collision were 4.2 decades off, too high in 8, which misses, and is no better than guessing one value for all (rev-vdW-DF2 was 4.0 decades off, too high in 8, and misses). About half of those references are our estimates from the dose that saturates a face, whereas the calculation is for its best site. The 12 chances that H₂ or CH₄ reacts at a collision with a metal were 1.6 decades off, too high in 12, which passes (rev-vdW-DF2 was 1.0 decades off, too high in 10, and passes). The 43 full layers' densities were 27% off, which misses. On metals the outcome was right for 42 of 43 molecules that react on heating, and 18 of 27 that leave whole, which misses. Another 5 of its slowest cases hadn't ended. No rate was checked for a precursor of Mo, Ru or Hf, on a native oxide, or for any precursor on a layer. The Al₂O₃ slab isn't in its lowest form. The values here count from the slab as it was prepared, unless they say otherwise.", "definitions": "Energies are electronic ones, in eV, with no zero-point term. A binding energy, a top and a reaction energy count from the surface and the molecule apart, and are negative where they lie lower. A reaction's top is its highest saddle, or what stands in for one, and its products may lie higher still. Its barrier is that top above the whole molecule's bound state, as it's given. No barrier was searched between that state and the gas or a path's start, so the desorption barrier is taken as the binding's size. A reaction's values are those of the site where its path was followed, and its product may lie lower at another. A table of the fastest reaction's rates takes each method's own fastest at each temperature. But on a layer each reaction's way in from the gas was followed too, and gives the top where it's the harder step. A layer's loss counts from the intact layer, with any co-reactant apart. It's that of one of the better-held molecules, so a weaker one may go sooner, and the last ones later. A method that has no value for it is given r²SCAN+rVV10's in the fates. Those and the uptakes are a freshly dosed layer's, before any co-reactant. A star marks what is bound to the surface, and ·H a molecule or ligand that has taken up a hydrogen.", "rates": {"about": "Rates are by transition-state theory, from each named method's energies on r²SCAN+rVV10's structures, with a value for each temperature. The spread is the range of the methods' logarithms. rev-vdW-DF2 and optB88-vdW are close kin, so their agreement shows little. Gases are ideal, with their translation, rigid rotation, symmetry number and spin. Calculated vibrations are r²SCAN+rVV10's harmonic ones, of the whole molecule and of the surface's light atoms that it engages. A small imaginary one counts as real, and any under 50 cm⁻¹ is raised to that. Estimated vibrations come from a rule of ours, which turns a gas's rigid motions into soft vibrations and is fitted to calculated ones, so their prefactors are only typical ones. On 919 calculated states, most of them outside that fit, it misses the free energy's thermal part by 12% on average (about 13-fold in a rate at 280 °C), and by far more with bulky ligands, so it's shifted to match a like calculated state where there is one. For a bulky precursor that is bonded or reacting on an insulator's layer, that shift instead comes from fits of ours to how tightly its structure is held, made on about 4,000 calculated states. With each face left out in turn, they miss those states' thermal part by 5% on average (about threefold in a rate at 250 °C). They're less sure in the most crowded states, and at a top that is no saddle. Every site is taken to cover 0.2 nm², to match the calculated one, to ignore its neighbours and to trap each molecule that strikes it while it's empty. Desorption follows from that by detailed balance. “At once” marks a constant over kT/h, about 10¹³ s⁻¹, where this theory fails and no spread is given. A reaction's rate is how fast an unreacted site is converted for good, if that were its only reaction. A product can fall back until its by-product leaves, or until a further step uses it up, which is assumed to take a second. Only the time that a site spends unreacted is counted, so a rate can exceed that step's. A layer's group that leaves as a molecule counts as lost only once it's in the gas. An H atom that splits off an arriving molecule on a metal is assumed not to return. The rate includes the wait for a molecule, so it can't exceed the collisions, and methods that all reach that limit may still differ on the barrier. Tunnelling, other conformers and a weakly bound molecule's free gliding are left out, so the spread isn't the whole error. These are single steps on an ideal face, and not rates of growth.", "celsius": [150, 250, 350], "pressures_Pa": {"precursor": 10, "inhibitor": 100, "co-reactant": 100}}, "surfaces": {"TiN(100)": {"is": "bare TiN(100)", "work_function_eV": {"r²SCAN+rVV10": 2.79}}, "Al₂O₃": {"is": "amorphous Al₂O₃ with 7.2 OH per nm²", "note": "This is one patch of 1.1 nm² of one glass, whose sites differ from each other and from other patches'.", "slab's_band_edges_from_the_vacuum_eV": {"r²SCAN+rVV10": {"highest_filled": -6.72, "lowest_empty": -2.14}, "HSE06-D3(BJ)": {"highest_filled": -7.6, "lowest_empty": -1.92}}}}, "precursor_on_the_clean_surfaces": {"TiN(100)": {"cell": "1.16 nm², 104 atoms before the gas, 3×3 k-points and 540 eV", "whole_molecule": {"held_by": "1 bond between its N and the face's Ti and 3 bonds between its O and the face's Ti", "shortest_distances_Å": {"its N to the face's Ti": 1.99, "its O to the face's Ti": 2.03}, "its_most_stretched_bond": "N–O, by 11%", "bader_charge_of_the_bound_molecule_e": -1.47, "binding_energy_eV": {"r²SCAN+rVV10": -2.95, "rev-vdW-DF2": -2.28, "optB88-vdW": -2.58, "spread": "0.67 eV (23%)"}, "vibrations": "calculated", "desorption": {"log10_prefactor_per_second_at_250_C": 20.6, "log10_rate_constant_per_second": {"r²SCAN+rVV10": [-14.1, -7.4, -2.9], "rev-vdW-DF2": [-6.1, -0.9, 2.5], "optB88-vdW": [-9.7, -3.9, 0.1], "spread": [8.0, 6.5, 5.4]}}}, "fastest_reaction_by_r²SCAN+rVV10_at_250_C": {"equation": "Mo(MeCp)(CO)₂(NO) → O* + C₈H₇MoNO₂*", "doubts": ["Some of these results are doubtful; see the notes after them."], "sort": "scission of its N–O bond", "lengths_at_its_top_Å": {"N–O, parting": 1.73}, "bader_charge_of_the_gas's_atoms_at_its_end_e": -2.4, "reaction_energy_eV": {"r²SCAN+rVV10": -4.46, "rev-vdW-DF2": -3.53, "optB88-vdW": -3.98, "spread": "0.93 eV (21%)"}, "vibrations": "calculated", "log10_prefactor_per_second_at_250_C": 13.2, "notes_on_the_results": {"doubts": ["Its reaction energy is that of a lower form of the product, to which no way was calculated."]}}, "other_reactions": [{"equation": "Mo(MeCp)(CO)₂(NO) → Mo(MeCp)(CO)(NO)* + CO*", "no_result": "DFT followed it, but its top, its product or its rate was unsound, so its values are left out. As calculated it wasn't clearly faster than those that are given, though it might be."}, {"equation": "Mo(MeCp)(CO)₂(NO) → Mo(MeCp)(CO)₂* + NO*", "doubts": ["Some of these results are doubtful; see the notes after them."], "r²SCAN+rVV10": {"reaction_energy_eV": -2.35}, "notes_on_the_results": {"doubts": ["At 250 °C its product mostly falls back.", "Its reaction energy is that of a lower form of the product, to which no way was calculated."]}}]}, "Al₂O₃": {"cell": "1.11 nm², 111 atoms before the gas, 1×1 k-points and 540 eV", "whole_molecule": {"held_by": "1 bond between its O and the face's Al", "shortest_distances_Å": {"its O to the face's Al": 2.09}, "bader_charge_of_the_bound_molecule_e": 0.0, "binding_energy_eV": {"r²SCAN+rVV10": -1.1, "rev-vdW-DF2": -0.94, "optB88-vdW": -1.22, "HSE06-D3(BJ)": -1.19, "ωB97M-V": -1.27, "spread": "0.33 eV (30%)"}, "vibrations": "calculated", "desorption": {"log10_prefactor_per_second_at_250_C": 18.5, "log10_rate_constant_per_second": {"r²SCAN+rVV10": [6.7, 8.9, 10.4], "rev-vdW-DF2": [8.6, 10.5, 11.8], "optB88-vdW": [5.2, 7.7, 9.4], "HSE06-D3(BJ)": [5.6, 8.1, 9.7], "ωB97M-V": [4.6, 7.3, 9.1], "spread": [4.0, 3.2, 2.7]}}}, "fastest_reaction_by_r²SCAN+rVV10_at_250_C": {"equation": "Mo(MeCp)(CO)₂(NO) → Mo(MeCp)(CO)(NO)* + CO", "sort": "loss of its CO to the gas", "lengths_at_its_top_Å": {"Mo–C, parting": 2.54, "Mo–O, forming": 2.17}, "reaction_energy_with_the_by_product_in_the_gas_eV": {"r²SCAN+rVV10": -0.05, "rev-vdW-DF2": 0.16, "optB88-vdW": -0.09, "HSE06-D3(BJ)": -0.17, "ωB97M-V": -0.63, "spread": "0.79 eV"}, "desorption_barrier_of_the_by_product_eV": {"r²SCAN+rVV10": 0.22, "rev-vdW-DF2": 0.19, "optB88-vdW": 0.25, "HSE06-D3(BJ)": 0.21, "ωB97M-V": 0.2, "spread": "0.06 eV (27%)"}, "vibrations": "calculated", "log10_prefactor_per_second_at_250_C": 11.9}, "other_reactions": [{"equation": "O–H* + Mo(MeCp)(CO)₂(NO) → O–Mo(CO)₂(NO)* + MeCpH", "doubts": ["Some of these results are doubtful; see the notes after them."], "r²SCAN+rVV10": {"reaction_energy_with_the_by_product_in_the_gas_eV": 0.77, "the_same_with_the_product_settled_to_a_lower_form_which_the_rates_do_not_use_eV": 0.52}, "notes_on_the_results": {"doubts": ["A stretch of its way has no located saddle, and a higher one may lie there.", "Its rate has the by-product leave before the product takes its settled form, which has more bonds to the face. If the two go together, the reaction may last more readily than its rate says, by up to 1.1 decades in r²SCAN+rVV10 at 250 °C.", "On its path the molecule comes near its periodic image, so the values include that contact."]}}]}}, "inhibitor_on_the_clean_surfaces": {"TiN(100)": {"cell": "1.16 nm², 104 atoms before the gas, 3×3 k-points and 510 eV", "whole_molecule": {"held_by": "1 bond between its N and the face's Ti", "shortest_distances_Å": {"its N to the face's Ti": 2.53}, "its_most_stretched_bond": "Si–N, by 3%", "bader_charge_of_the_bound_molecule_e": -0.07, "binding_energy_eV": {"r²SCAN+rVV10": -1.21, "rev-vdW-DF2": -0.98, "optB88-vdW": -1.16, "spread": "0.23 eV (19%)"}, "vibrations": "calculated", "desorption": {"log10_prefactor_per_second_at_250_C": 19.3, "log10_rate_constant_per_second": {"r²SCAN+rVV10": [6.1, 8.7, 10.4], "rev-vdW-DF2": [8.9, 10.9, 12.2], "optB88-vdW": [6.8, 9.2, 10.8], "spread": [2.8, 2.2, 1.8]}}}, "fastest_reaction_by_r²SCAN+rVV10_at_250_C": {"equation": "SiMe₃(NMe₂) → C₅H₁₄NSi* + H*, by C–H scission, on the face's metal atoms", "doubts": ["Some of these results are doubtful; see the notes after them."], "sort": "scission of one of its C–H bonds on the face's metal atoms", "lengths_at_its_top_Å": {"C–H, parting": 1.67}, "bader_charge_of_the_gas's_atoms_at_its_end_e": -1.1, "vibrations": "calculated", "log10_prefactor_per_second_at_250_C": 12.3, "notes_on_the_results": {"doubts": ["By r²SCAN+rVV10 at 250 °C its H could return within a second, so its rate holds only if that H is carried off."]}}, "other_reactions": [{"equation": "SiMe₃(NMe₂) → C₅H₁₄NSi* + H*, by C–H scission, with the H going to the face's N", "notes_on_the_results": {"doubts": ["At 250 °C its product mostly falls back."]}}, {"equation": "SiMe₃(NMe₂) → SiMe₃* + NMe₂*", "notes_on_the_results": {"doubts": ["At 250 °C its product mostly falls back."]}}]}, "Al₂O₃": {"cell": "1.11 nm², 111 atoms before the gas, 1×1 k-points and 540 eV", "whole_molecule": {"held_by": "1 bond between its N and the face's Al", "shortest_distances_Å": {"its N to the face's Al": 2.11}, "its_most_stretched_bond": "Si–N, by 6%", "bader_charge_of_the_bound_molecule_e": 0.01, "binding_energy_eV": {"r²SCAN+rVV10": -1.18, "rev-vdW-DF2": -1.04, "optB88-vdW": -1.27, "HSE06-D3(BJ)": -1.15, "ωB97M-V": -1.3, "spread": "0.26 eV (22%)"}, "vibrations": "calculated", "desorption": {"log10_prefactor_per_second_at_250_C": 20.1, "log10_rate_constant_per_second": {"r²SCAN+rVV10": [7.9, 10.2, 11.8], "rev-vdW-DF2": [9.6, 11.6, 12.9], "optB88-vdW": [6.8, 9.4, 11.1], "HSE06-D3(BJ)": [8.2, 10.5, 12.0], "ωB97M-V": [6.4, 9.1, 10.8], "spread": [3.2, 2.5, 2.1]}}}, "fastest_reaction_by_r²SCAN+rVV10_at_250_C": {"equation": "O–H* + SiMe₃(NMe₂) → O–SiMe₃* + HNMe₂", "doubts": ["Some of these results are doubtful; see the notes after them."], "sort": "exchange of its NMe₂ with the face's O–H", "lengths_at_its_top_Å": {"O–H, parting": 1.99, "H–N, forming": 1.04, "Si–O, forming": 2.71}, "reaction_energy_with_the_by_product_in_the_gas_eV": {"r²SCAN+rVV10": -1.04, "rev-vdW-DF2": -0.95, "optB88-vdW": -1.1, "HSE06-D3(BJ)": -1.12, "ωB97M-V": -1.07, "spread": "0.17 eV (16%)"}, "desorption_barrier_of_the_by_product_eV": {"r²SCAN+rVV10": 0.86, "rev-vdW-DF2": 0.82, "optB88-vdW": 0.94, "HSE06-D3(BJ)": 0.86, "ωB97M-V": 0.81, "spread": "0.13 eV (15%)"}, "vibrations": "calculated", "log10_prefactor_per_second_at_250_C": 13.1, "notes_on_the_results": {"doubts": ["Its saddle is very loose, or another motion's."]}}, "other_reactions": [{"equation": "SiMe₃(NMe₂) → SiMe₃* + NMe₂*", "notes_on_the_results": {"doubts": ["At 250 °C its product mostly falls back."]}}]}}, "inhibitor_layers": {"TiN(100)": {"form": "a layer of SiC₅H₁₄N from SiMe₃(NMe₂), held by C–Ti and N–Ti bonds (SiMe₃(NMe₂) → SiC₅H₁₄N* + ½ H₂)", "doubts": ["Some of these results are doubtful; see the notes after them."], "molecules_in_the_cell": 4, "molecules_per_nm2": 2.2, "height_Å": 5.5, "bonds_to_the_face": {"C–Ti": {"for_each_molecule": 1.0, "mean_Å": 2.22}, "N–Ti": {"for_each_molecule": 1.0, "mean_Å": 2.41}}, "share_of_the_face_hidden_from_above": 0.92, "widest_opening_from_above_Å": 1.5, "widest_opening_with_one_missing_Å": 5.3, "energy_of_adding_the_first_eV": {"r²SCAN+rVV10": -0.99, "rev-vdW-DF2": -0.67, "optB88-vdW": -0.88, "spread": "0.32 eV (32%)"}, "notes_on_the_results": {"doubts": ["By r²SCAN+rVV10 this form wouldn't be taken up in 100 s at 100 Pa and then stay for a second, between 100 and 300 °C, so the layer may not form.", "The program warned of the cell with 1 molecule (density in vacuum).", "The program warned of the cell with 2 molecules (density in vacuum).", "The program warned of the cell with 3 molecules (density in vacuum).", "The program warned of the cell with 4 molecules (density in vacuum).", "The program warned of the cell with 5 molecules (density in vacuum).", "The program warned of the layer with a hole (density in vacuum)."]}}, "Al₂O₃": {"form": "a layer of SiC₃H₉ from SiMe₃(NMe₂), held by Si–O bonds, in place of some of the face's H (SiMe₃(NMe₂) + H* → SiC₃H₉* + C₂H₇N)", "molecules_in_the_cell": 3, "molecules_per_nm2": 2.7, "height_Å": 3.8, "bonds_to_the_face": {"Si–O": {"for_each_molecule": 1.0, "mean_Å": 1.63}}, "share_of_the_face_hidden_from_above": 0.8, "widest_opening_from_above_Å": 3.7, "widest_opening_with_one_missing_Å": 4.5, "face's_protons_left_in_the_cell": {"O–H": 5}, "energy_of_adding_the_first_eV": {"r²SCAN+rVV10": -1.11, "rev-vdW-DF2": -0.98, "optB88-vdW": -1.13, "HSE06-D3(BJ)": -1.21, "ωB97M-V": -1.12, "spread": "0.23 eV (21%)"}, "loss_by_heat": {"equation": "C₃H₉OSi* + H* → C₃H₁₀OSi", "note": "In r²SCAN+rVV10 its top is crossed far faster than this, and the rate is set by the escape of what leaves.", "reaction_energy_with_the_by_product_adsorbed_eV": {"r²SCAN+rVV10": 0.43, "rev-vdW-DF2": 0.39, "optB88-vdW": 0.38, "HSE06-D3(BJ)": 0.45, "ωB97M-V": 0.38, "spread": "0.07 eV (16%)"}, "reaction_energy_with_the_by_product_in_the_gas_eV": {"r²SCAN+rVV10": 1.61, "rev-vdW-DF2": 1.56, "optB88-vdW": 1.82, "HSE06-D3(BJ)": 1.65, "ωB97M-V": 1.65, "spread": "0.26 eV (16%)"}, "vibrations": "calculated", "log10_rate_per_molecule_per_second": {"r²SCAN+rVV10": [0.8, 4.3, 6.6], "rev-vdW-DF2": [1.3, 4.7, 7.0], "optB88-vdW": [-1.7, 2.3, 5.0], "HSE06-D3(BJ)": [0.3, 3.9, 6.3], "ωB97M-V": [0.2, 3.8, 6.3], "spread": [3.0, 2.4, 2.0]}}, "loss_by_H₂": {"equation": "C₃H₉OSi* + H₂ → C₃H₁₀OSi + H*", "reaction_energy_with_the_by_product_in_the_gas_eV": {"r²SCAN+rVV10": 2.01, "rev-vdW-DF2": 1.84, "optB88-vdW": 2.13, "HSE06-D3(BJ)": 1.99, "ωB97M-V": 2.03, "spread": "0.29 eV (14%)"}, "vibrations": "calculated", "log10_rate_per_molecule_per_second": {"r²SCAN+rVV10": [-19.6, -15.1, -12.1], "rev-vdW-DF2": [-19.2, -14.9, -11.9], "optB88-vdW": [-20.4, -15.8, -12.7], "HSE06-D3(BJ)": [-19.1, -14.8, -11.8], "ωB97M-V": [-21.3, -16.5, -13.3], "spread": [2.2, 1.7, 1.5]}}}}, "precursor_on_a_full_layer": {"TiN(100)": "It wasn't calculated, since this layer isn't shown to stay at any of these temperatures, by any of the methods.", "Al₂O₃": {"note": "These take the layer as given, though r²SCAN+rVV10 doesn't show it to stay at 150 or 250 or 350 °C.", "cell": "1.11 nm², with 147 atoms in the slab and its layer, 1×1 k-points and a cutoff of 540 eV", "doubts": ["Some of these results are doubtful; see the notes after them."], "whole_molecule": {"held_by": "hydrogen bonding of its O to the face's H", "shortest_distances_Å": {"its O to the face's H": 1.97}, "height_of_its_Mo_above_the_undisturbed_layer's_highest_heavy_atom_Å": 1.3, "bader_charge_of_the_bound_molecule_e": -0.01, "binding_energy_eV": {"r²SCAN+rVV10": -0.76, "rev-vdW-DF2": -0.65, "optB88-vdW": -0.94, "HSE06-D3(BJ)": -0.81, "ωB97M-V": -0.86, "spread": "0.29 eV (38%)"}, "vibrations": "estimated", "desorption": {"log10_prefactor_per_second_at_250_C": 17.9, "log10_rate_constant_per_second": {"r²SCAN+rVV10": [10.2, 11.7, 12.6], "rev-vdW-DF2": [11.5, 12.7, "at once"], "optB88-vdW": [8.0, 9.9, 11.2], "HSE06-D3(BJ)": [9.6, 11.2, 12.3], "ωB97M-V": [9.0, 10.7, 11.9], "spread": [3.5, 2.8, null]}}}, "other_reactions": [{"equation": "Mo(MeCp)(CO)₂(NO) → Mo(MeCp)(CO)(NO)* + CO", "doubts": ["Some of these results are doubtful; see the notes after them."], "r²SCAN+rVV10": {"reaction_energy_with_the_by_product_in_the_gas_eV": 1.25}, "notes_on_the_results": {"doubts": ["Its saddle wasn't followed down to the reactants and the products."]}}, {"equation": "O–[C₃H₉Si]* + Mo(MeCp)(CO)₂(NO) → O–Mo(CO)₂(NO)* + [C₃H₉Si]MeCp, where the inhibitor's group is in square brackets", "r²SCAN+rVV10": {"reaction_energy_with_the_by_product_in_the_gas_eV": 2.39}}], "notes_on_the_results": {"doubts": ["D3's coefficients for Mo switch near these structures, by a step of about 0.12 eV for each such atom, so HSE06-D3(BJ)'s values are less sure."]}}}, "precursor_on_a_layer_with_one_molecule_missing": {"TiN(100)": "It wasn't calculated, since this layer isn't shown to stay at any of these temperatures, by any of the methods.", "Al₂O₃": {"note": "These take the layer as given, though r²SCAN+rVV10 doesn't show it to stay at 150 or 250 or 350 °C.", "cell": "1.11 nm², with 135 atoms in the slab and its layer, 1×1 k-points and a cutoff of 540 eV", "doubts": ["Some of these results are doubtful; see the notes after them."], "whole_molecule": {"held_by": "bonding of its O to the face's Al", "shortest_distances_Å": {"its O to the face's Al": 2.09}, "height_of_its_Mo_above_the_undisturbed_layer's_highest_heavy_atom_Å": -0.6, "bader_charge_of_the_bound_molecule_e": -0.03, "binding_energy_eV": {"r²SCAN+rVV10": -0.86, "rev-vdW-DF2": -0.67, "optB88-vdW": -1.03, "HSE06-D3(BJ)": -0.92, "ωB97M-V": -1.07, "spread": "0.40 eV (47%)"}, "vibrations": "estimated", "desorption": {"log10_prefactor_per_second_at_250_C": 18.2, "log10_rate_constant_per_second": {"r²SCAN+rVV10": [9.1, 10.8, 12.0], "rev-vdW-DF2": [11.4, 12.7, "at once"], "optB88-vdW": [7.1, 9.2, 10.6], "HSE06-D3(BJ)": [8.4, 10.3, 11.5], "ωB97M-V": [6.6, 8.8, 10.3], "spread": [4.8, 3.9, null]}}}, "other_reactions": [{"equation": "O–H* + Mo(MeCp)(CO)₂(NO) → O–Mo(CO)₂(NO)* + MeCpH", "doubts": ["Some of these results are doubtful; see the notes after them."], "r²SCAN+rVV10": {"reaction_energy_with_the_by_product_in_the_gas_eV": 0.96}, "notes_on_the_results": {"doubts": ["Its saddle wasn't followed down to the reactants and the products."]}}, {"equation": "O–[C₃H₉Si]* + Mo(MeCp)(CO)₂(NO) → O–Mo(CO)₂(NO)* + [C₃H₉Si]MeCp, where the inhibitor's group is in square brackets", "doubts": ["Some of these results are doubtful; see the notes after them."], "r²SCAN+rVV10": {"reaction_energy_with_the_by_product_in_the_gas_eV": 1.95}, "notes_on_the_results": {"doubts": ["Other bonds changed too, or an inhibitor was pushed up, and the energies include that."]}}], "notes_on_the_results": {"doubts": ["D3's coefficients for Mo switch near these structures, by a step of about 0.14 eV for each such atom, so HSE06-D3(BJ)'s values are less sure."]}}}, "comparison": {"about": "These are calculated steps on ideal slabs, and no forecast of whether or where a film grows, even where the methods agree. A rule that we built on such steps called 22 of 50 published cases of selective deposition rightly (44%), where always saying “no selectivity” gets 25. What follows comes from the same states as the rates above. The precursor's uptake is how often an empty site gains it for at least a second. Where the bound molecule stays that long, every collision is assumed to count, less any that a calculated saddle before that state turns back. Otherwise it's the collisions times the chance of its likeliest reaction that leaves its central atom there. It has a range where a product can fall back or carry that atom off, or where the whole molecule, if it ignored its neighbours, would fill most sites but leaves within a second, as the further step that uses that state up takes a second or no time. Where r²SCAN+rVV10 has a by-product leave within that second, its calculated exit is the further step, and gives no range. By our own criterion the inhibitor stays where a lone molecule takes the layer's form within 100 s at 100 Pa, and then can't return to the gas within a second. A form that loses an H to a metal, or an acidic one to a bare metallic nitride's N or a metal's adsorbed O (whose hop to the metal is assumed), stays instead unless it's over 0.2 eV uphill in free energy, with that H adsorbed or gone as H₂ at 0.1 Pa, and always where we lack the H's energy. The layer is then taken to be complete, unless heat removes one of its molecules, or takes one over the top of a scission on a metal (other than a β hydrogen's), within a second, which may only thin it, and the precursor then has no rate. Nor has it where a form that wouldn't last crosses such a top, or loses one of two fragments other than H, sooner than it returns to the gas. Otherwise, where no form stays the surface is taken to be clean, though a few molecules may still break there, and where only another form does, whose layer wasn't calculated, the precursor has no rate. A layer is full by our own cut-off on what a further molecule gains, and a missing molecule's site is as it was before the inhibitor came. Further bonds, cross-links and reactions of a molecule's leftover ligands are left out, and only a few sorts of loss were searched. A form that has given off a by-product is assumed not to return, though on a hydroxylated oxide it might, by taking a neighbouring OH's proton.", "the_inhibitor's_fate": {"TiN(100)": {"r²SCAN+rVV10": ["reacts too slowly to stay", "reacts too slowly to stay", "reacts too slowly to stay"], "rev-vdW-DF2": ["reacts too slowly to stay", "reacts too slowly to stay", "reacts too slowly to stay"], "optB88-vdW": ["reacts too slowly to stay", "reacts too slowly to stay", "reacts too slowly to stay"]}, "Al₂O₃": {"r²SCAN+rVV10": ["thins or decomposes", "thins or decomposes", "thins or decomposes"], "rev-vdW-DF2": ["thins or decomposes", "thins or decomposes", "thins or decomposes"], "optB88-vdW": ["stays", "thins or decomposes", "thins or decomposes"], "HSE06-D3(BJ)": ["thins or decomposes", "thins or decomposes", "thins or decomposes"], "ωB97M-V": ["thins or decomposes", "thins or decomposes", "thins or decomposes"]}}, "log10_of_the_precursor's_uptake_on_TiN(100)_over_that_on_Al₂O₃": {"without the inhibitor": {"r²SCAN+rVV10": [8.9, 8.4, 8.0], "rev-vdW-DF2": [10.3, 9.2, 8.6], "optB88-vdW": [7.7, 6.7, 6.2], "spread": [2.6, 2.5, 2.4]}}, "at_250_C": {"the inhibitor": "By r²SCAN+rVV10, on TiN(100) the inhibitor reacts too slowly to stay, and on Al₂O₃ it thins or decomposes. On TiN(100) the inhibitor would react in about 10^4.5 s, so a longer dose or a slightly lower barrier would leave some of it. On Al₂O₃ heat removes a better-held molecule of the layer in about 10^-4 s (C₃H₉OSi* + H* → C₃H₁₀OSi, +1.6 eV). What that leaves can differ from the calculated gap.", "without the inhibitor": "By r²SCAN+rVV10, on TiN(100) the precursor binds by 3.0 eV and stays, and is assumed to be taken up at every collision, which is an upper limit, as any barrier on its way in is left out. On Al₂O₃ the precursor is taken up by reacting (Mo(MeCp)(CO)₂(NO) → Mo(MeCp)(CO)(NO)* + CO), at about 10^-4 s⁻¹. Its calculated uptake is at least tenfold faster on TiN(100) by all 3 methods."}}, "run_times": {"about": "Measured hours of all the calculations that this pair draws on, most of which other records share. A card is a GPU.", "programs": ["dft", "dft", "PET-MAD-S 1.6.0", "simple-dftd3 1.7"], "r²SCAN+rVV10": {"core_hours": 1373.62}, "rev-vdW-DF2": {"core_hours": 91.6}, "optB88-vdW": {"core_hours": 113.98}, "HSE06-D3(BJ)": {"core_hours": 58.36, "card_hours": 0.12}, "ωB97M-V": {"core_hours": 249.74, "card_hours": 0.2}, "searches, and other runs": {"core_hours": 768.52, "card_hours": 0.33}}}